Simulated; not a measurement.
{"formula": "SrHCl3", "space_group": "P2_1/c", "property": "refractive index and optical absorption", "method": {"name": "r²SCAN by independent particles, moved to HSE06's gap, without excitons, local fields, phonons or spin–orbit coupling", "program": "dft", "known_error": "In our tests on 54 crystals with direct gaps over 1.2 eV, it missed the refractive index measured below the gap by 3% on average, while Abbe numbers were about a quarter too high, and absorption near the edge was often only half the measured."}, "notes": ["The onsets rest on HSE06's gap, which is too narrow in such halides, and leave out excitons, which lower a real edge and so take back part of that error. In our tests on five, that gap lay from 1.5 eV under the measured edge of absorption to 0.3 above it.", "The remaining notes are on the crystal's structure and ground state.", "The gap of a halide in r²SCAN is typically 25 to 35% too narrow, by our tests."], "structure": {"cell": {"a": 7.637, "b": 8.22, "c": 10.644, "beta": 134.23}, "sites": [["Sr", "4e", 0.1171, 0.1365, 0.2429], ["H", "4e", 0.2856, 0.5526, 0.156], ["Cl", "4e", 0.1175, 0.1623, 0.9695], ["Cl", "4e", 0.2863, 0.0036, 0.7759], ["Cl", "4e", 0.3284, 0.6347, 0.0095]], "relaxed_in": "r²SCAN", "starting_structure": "a calculated one from the Alexandria database"}, "values": {"refractive_index_at_long_wavelengths": 1.69, "electronic_permittivity": 2.85, "refractive_index_at_589_nm": 1.71, "refractive_index_at_589_nm_by_polarisation": {"nearly perpendicular to the bc plane": 1.65, "along b": 1.68, "at 4° from c": 1.79}, "birefringence_at_long_wavelengths": 0.13, "birefringence_at_589_nm": 0.138, "abbe_number": 47, "onset_of_direct_absorption_at_1_per_μm_eV": 7.09, "onset_above_band_gap_eV": 0.21, "onset_of_direct_absorption_at_10_per_μm_eV": 7.52, "direct_absorption_at_589_nm_per_μm": 0, "efficiency_of_an_ideal_solar_cell_0.5_μm_thick_by_direct_absorption_percent": 0.0}, "ground_state": {"method": "r²SCAN", "program": "dft", "energy_above_hull_meV_per_atom": 23, "magnetic_order": "none"}, "notes_on_the_results": {"notes": ["Every transition is moved up by 0.69 eV, which makes the least direct gap 6.97 eV, as in HSE06. The band gap in HSE06 is 6.88 eV, and without phonons nothing is absorbed between the two.", "The transition across r²SCAN's least direct gap, at Γ, is allowed: its Kane energy 2|p|²/m is 2.28 eV, as a mean over polarisations. That is summed over the 2 transitions within about 0.03 eV of the lowest.", "Some polarisation reaches 1 per μm at 6.99 eV, and at 7.20 eV all of them do, a spread of 0.21 eV. The first polarisation lies at 34° from a and the last at 18° from c, 82° apart.", "Up to 14 eV, the mean ε₂, smoothed by 0.1 eV, has a peak of 5.8 at 8.6 eV."]}, "run_times": {"this_property": ["HSE06 single point with band energies (20 atoms, 16 k-points, bands at 4 k-points): 27 s on 16 vCPUs (Intel Xeon).", "r²SCAN single point with independent-particle optics (20 atoms, 36 k-points, 179 bands, k·p interpolation between the k-points): 3.1 min on 4 vCPUs (Intel Xeon).", "r²SCAN single point with independent-particle optics (20 atoms, 36 k-points, 1 k-point for the optics, 76 empty bands): 45 s on 4 vCPUs (Intel Xeon).", "Together these used 23 vCPU-minutes."]}}